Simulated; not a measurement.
{"formula": "GaAl3P4", "space_group": "P-43m", "property": "a dopant's or impurity's charge states, levels and formation energy", "of": {"defect": "Gd on Al's site"}, "series": ["Guests on Al's site in GaAl3P4 (P-43m)", "Gd on Al's site in different crystals"], "results": {"r²SCAN": {"method": {"name": "r²SCAN supercell at one k-point, searched from several starting structures in PBEsol, corrected for its size, and set against HSE06's band edges, with the energies of the states that are stable or nearly so from a larger supercell of 96 atoms, with the 4f electrons of Gd held in the core, as many as Gd³⁺ has", "program": "VASP 6.6.1 for the supercells and the alignment of the band edges, and our DFT code for the host's permittivities, gap in HSE06 and competing phases, with our own scripts for the search, the relaxations and the size correction", "known_error": "As it's run here, against 16 measured levels of s and p elements on a site (12 in Si or Ge), this method was 0.09 eV off on average, or 7% of the gap (34% at worst), where guessing mid-gap is 31% off. That passed our mark. It gave no value for 2 more. The tests of the method as it's run here weren't blind: the calculation, and our rules for which values count, were refined after results on those cases had been seen, though nothing was fitted to them. Any level at which the 4f shell of Gd gains or loses an electron is missing, and so is any charge that needs one. Formation energies were checked only for 8 interstitial 3d metals in Si, and were 0.43 eV (16%) from measured ones on average, and mostly too low.", "formation_energies": "They are VASP's, all raised by 0.06 eV, which is our DFT code's difference from it on single points at a charge of 0, each with its own elements. That is because VASP's PAW files here are lighter."}, "values": {"host_band_gap_in_HSE06_eV": 2.31, "stable_charges": [0], "transition_levels": [], "formation_energy_with_fermi_level_at_valence_band_top_eV": {"+1": 2.79, "0": 2.45, "-1": 5.17}, "formation_energy_with_fermi_level_in_mid_gap_eV": 2.45, "growth_for_these_energies": {"favours_the_defect": "most", "chemical_potentials_from_elements_at_0_K_eV": {"Gd": -2.64, "Al": -0.44}, "in_equilibrium_with": ["solid AlP from the Materials Project", "solid GdP from the Materials Project"]}}, "bader_charges": {"method": "Bader's partition of r²SCAN's density in our DFT code, on VASP's structures and spins, in units of e. They are usually much smaller than formal charges.", "by_the_cell's_charge": {"0": {"guest": 1.71, "atom_that_it_replaces": 2.21, "nearest_neighbours": [{"element": "P", "count": 4, "mean_charge": -1.77, "in_the_perfect_crystal": -1.89}]}}}, "second_code": {"method": "Our DFT code repeated the stable states in r²SCAN as single points on VASP's structures and spins, with its own PAW files and its own energies of the elements. It then searched each for a lower electronic state, with the spin free and the atoms held. The structures, the band edges, any change in a larger supercell and any hydrogen-like estimate are taken from the first calculation, so those aren't checked.", "formation_energy_from_the_elements_in_mid_gap": {"VASP_eV": 0.19, "dft_eV": 0.25, "difference_as_percent": 33.7}, "search_by_charge": {"0": "It found no state more than 0.05 eV lower."}}}, "HSE06": {"method": {"name": "HSE06 supercell at one k-point, with the atoms relaxed from where r²SCAN left them after a search in PBEsol, and corrected for its size, with r²SCAN's changes of energy in a larger supercell of 96 atoms, with the 4f electrons of Gd held in the core, as many as Gd³⁺ has", "program": "Our DFT code, after the semilocal runs in VASP 6.6.1, with our own scripts for the search, the relaxations and the size correction", "known_error": "As it's run here, against 18 measured levels of s and p elements on a site (13 in Si or Ge), this method was 0.08 eV off on average, or 9% of the gap (36% at worst), and mostly too high, where guessing mid-gap is 32% off. That passed our mark. The tests of the method as it's run here weren't blind: the calculation, and our rules for which values count, were refined after results on those cases had been seen, though nothing was fitted to them. Any level at which the 4f shell of Gd gains or loses an electron is missing, and so is any charge that needs one."}, "values": {"host_band_gap_eV": 2.31, "stable_charges": [0], "transition_levels": []}}, "DD-RSH-CAM": {"method": {"name": "DD-RSH-CAM supercell at one k-point, with the atoms relaxed from where r²SCAN left them after a search in PBEsol, and corrected for its size, with r²SCAN's changes of energy in a larger supercell of 96 atoms, with the 4f electrons of Gd held in the core, as many as Gd³⁺ has", "program": "Our DFT code, after the semilocal runs in VASP 6.6.1, with our own scripts for the search, the relaxations and the size correction", "known_error": "As it's run here, against 16 measured levels of s and p elements on a site (13 in Si or Ge), this method was 0.10 eV off on average, or 10% of the gap (42% at worst), and mostly too high, where guessing mid-gap is 31% off. That passed our mark. It gave no value for 2 more. The tests of the method as it's run here weren't blind: the calculation, and our rules for which values count, were refined after results on those cases had been seen, though nothing was fitted to them. Any level at which the 4f shell of Gd gains or loses an electron is missing, and so is any charge that needs one."}, "values": {"host_band_gap_eV": 2.46, "stable_charges": [0], "transition_levels": []}}}, "agreement": "The functionals r²SCAN, HSE06 and DD-RSH-CAM agree that this defect stays neutral, with no donor or acceptor level. These results aren't independent: the hybrids start from r²SCAN's structures and spins, or from each other's, and try no other charge, and r²SCAN takes HSE06's band edges.", "formation_energy_from_the_elements_in_mid_gap": {"about": "The guest comes from its element at 0 K, and any atom that it replaces returns to its own, so no compound limits their chemical potentials. The Fermi level is in the middle of HSE06's gap, and each method has its own lowest charge there. The elements have r²SCAN's structures and magnetic orders in each method, but for weak moments and moves worth under 0.05 eV, and any change that r²SCAN found in a larger supercell is added in each. Unless it's noted otherwise, the r²SCAN and rev-vdW-DF2 values are VASP's, shifted by our DFT code's difference from it on single points in r²SCAN. The HSE06 value comes from the same code and supercells as its levels, with no dispersion forces. The rev-vdW-DF2 value comes from single points in VASP on r²SCAN's structures and spins, at each charge within 0.5 eV of the lowest in r²SCAN. HSE06's and rev-vdW-DF2's formation energies haven't been checked against measurements. The 4f electrons of Gd are held in the core, in the metal too, which may move all these values alike by some tenths of an eV.", "r²SCAN": {"program": "VASP, shifted towards our DFT code", "charge": 0, "energy_eV": 0.25}, "HSE06": {"program": "our DFT code", "charge": 0, "energy_eV": 0.28, "by_charge_with_fermi_level_at_valence_band_top_eV": {"0": 0.28}}, "rev-vdW-DF2": {"program": "VASP, shifted towards our DFT code", "charge": 0, "energy_eV": 0.58}, "agreement": {"on_the_sign": "they agree", "spread_eV": 0.33, "spread_as_percent_of_the_mean_size": 89}}, "explaining_quantities": {"about": "These are for the first supercell, and the charges that came out stable, except those whose energy is only an estimate. Each functional relaxes from the last one's structure, and stops once it's predicted to gain under 8 meV more (16 in r²SCAN, after its first step), so distances may be a few hundredths of an Å off its own minimum, or still the last one's. One k-point can split bonds that should be equal, by as much as 6% for a soft centre in a narrow gap, and so a splitting of that size doesn't show a real distortion. A guest's move off its site may be false too. Orbitals are Kohn–Sham ones at the supercell's one k-point, which misses the band edges, and count from that functional's own valence-band top with no correction for the cell's charge, so they aren't transition levels. The nearest atoms needn't all be bonded.", "host_band_edges_on_r²SCAN's_structure_with_the_mean_potentials_aligned": {"r²SCAN": {"valence_band_top_eV": 0.0, "conduction_band_bottom_eV": 1.94}, "HSE06": {"valence_band_top_eV": -0.29, "conduction_band_bottom_eV": 2.02}}, "host_static_permittivity_in_r²SCAN_principal_values": [10.0, 10.0, 10.0], "r²SCAN": {"moments_and_shares": "within VASP's atomic spheres", "nearest_atoms_of_the_replaced_atom_Å": {"P": [2.37, 2.37, 2.37, 2.37]}, "by_charge": {"0": {"no_atom_moved_in_this_functional": true, "nearest_atoms_Å": {"P": [2.65, 2.65, 2.65, 2.66]}, "guest_off_its_site_Å": 0.04, "largest_move_of_a_host_atom_Å": 0.3, "the_cell's_moment_μB": 0, "highest_filled_orbital": {"eV": -0.33, "percent_on_the_guest": 20}, "lowest_empty_orbital": {"eV": 2.26, "percent_on_the_guest": 20}}}}, "HSE06": {"moments_and_shares": "Hirshfeld's and Voronoi's, in our DFT code", "nearest_atoms_of_the_replaced_atom_Å": {"P": [2.37, 2.37, 2.37, 2.37]}, "by_charge": {"0": {"nearest_atoms_Å": {"P": [2.67, 2.67, 2.68, 2.68]}, "guest_off_its_site_Å": 0.03, "largest_move_of_a_host_atom_Å": 0.32, "the_cell's_moment_μB": 0, "highest_filled_orbital": {"eV": -0.38, "percent_on_the_guest": 7}, "lowest_empty_orbital": {"eV": 2.66, "percent_on_the_guest": 6}}}}, "DD-RSH-CAM": {"moments_and_shares": "Hirshfeld's and Voronoi's, in our DFT code", "nearest_atoms_of_the_replaced_atom_Å": {"P": [2.37, 2.37, 2.37, 2.37]}, "by_charge": {"0": {"nearest_atoms_Å": {"P": [2.66, 2.66, 2.67, 2.67]}, "guest_off_its_site_Å": 0.03, "largest_move_of_a_host_atom_Å": 0.32, "the_cell's_moment_μB": 0, "highest_filled_orbital": {"eV": -0.38, "percent_on_the_guest": 7}, "lowest_empty_orbital": {"eV": 2.85, "percent_on_the_guest": 6}}}}}, "structure": {"host": {"relaxed_in": "r²SCAN", "relaxed_by": "our DFT code", "cell": {"a": 5.473}, "sites": [["Ga", "1a", 0, 0, 0], ["Al", "3c", 0, 0.5, 0.5], ["P", "4e", 0.2502, 0.2502, 0.2502]], "starting_structure": "an ordered model of a disordered alloy, made by putting other elements into a structure from the Materials Project or the Crystallography Open Database and relaxing it with the learned potential PET-OMat"}, "defect_in_r²SCAN": {"supercell_vectors_Å": [[-5.473, -5.473, 5.473], [-5.473, 5.473, 5.473], [-5.473, 0.0, -10.945]], "the_16_nearest_atoms_from_the_guest_by_charge_Å": {"0": [["P", 1.55, 1.5, 1.53], ["P", -1.53, 1.5, -1.56], ["P", -1.51, -1.58, 1.5], ["P", 1.51, -1.57, -1.52], ["Al", -2.77, -0.06, 2.75], ["Ga", 0.01, 2.76, 2.78], ["Al", -2.78, 2.75, -0.03], ["Al", 2.78, -0.05, -2.77], ["Al", 2.8, 2.76, 0.0], ["Ga", 0.01, 2.76, -2.81], ["Al", 2.79, -0.03, 2.77], ["Al", -2.78, -0.04, -2.8], ["Al", -2.77, -2.83, -0.01], ["Al", 2.78, -2.83, -0.02], ["Ga", 0.01, -2.84, 2.78], ["Ga", 0.0, -2.83, -2.8]]}}}, "notes": {"on all the methods": ["Charges from +2 to −2 were calculated, in a supercell of 48 atoms whose images lie 9.5 Å apart. There, at one mean-value k-point, away from Γ, VASP relaxed 29 defect structures with PBEsol, and then, with r²SCAN, the best at each charge that the defect held. A relaxation stops, often at its first step in the second functional, once it is predicted to gain under 4 meV more in the first or 8 meV in the second (16 after its first step), and that gain is counted. One that runs out of steps may have up to 50 meV left. The size correction (after Kumagai and Oba) uses a static permittivity of 10.0. Of the structures in PBEsol, 12 began from random distortions, at charges of +1, 0 and −1. Where PBEsol left other forms near the best there, the lowest few were relaxed in r²SCAN too. That stage found no clearly lower state that is counted.", "The 4f electrons of Gd are held in the core, so any band edge, level or trapping that they would bring is left out.", "An electron that might trap itself beside it wasn't sought.", "Only the nearest neighbours are listed, so longer bonds may be left out.", "Every value leaves out spin–orbit coupling, which in r²SCAN narrows the host's gap by 0.02 eV (1%).", "The host was relaxed with its symmetry kept. On a coarser k-mesh that both codes took, VASP's gap with the supercell's PAW files differs from our DFT code's in HSE06 by +0.003 eV (+0.1%), and in DD-RSH-CAM by +0.009 eV (+0.4%).", "DD-RSH-CAM's share of exact exchange comes from the electronic permittivity in r²SCAN, and wasn't made self-consistent. Fitted to the screening in the random-phase approximation on r²SCAN's bands, its inverse range is 1.24 Å⁻¹.", "The search can still miss a lower structure. In 91 settled defects of a random sample, twelve further random starting structures at each charge that they held lowered the least energy at some Fermi level by over 0.1 eV in 11, in r²SCAN's first supercell. The median of those falls was 0.4 eV (17% of the gap), and the largest 1.9 eV. Counting unstable charges too, 27 of 424 states fell by over 0.1 eV. This record's values include no such further random structures.", "To scale any error here, 0.1 eV is 4.3% of this crystal's gap in HSE06. The tests and other runs of ours that the methods' notes cite mostly used earlier builds of the programs."], "on r²SCAN": ["Aligned by the mean electrostatic potential, HSE06's valence-band top lies 0.29 eV below r²SCAN's, and its conduction-band bottom 0.08 eV above r²SCAN's, whose gap is 1.94 eV with the supercell's settings. Unless it is said below, a deep level stays put while those edges move, so its depth changes by that edge's shift.", "With r²SCAN, VASP also relaxed the states that are stable or nearly so in a larger supercell, of 96 atoms whose images lie 13.4 Å apart, and corrected them likewise. That changed their energies by +0.05 eV at 0. The results include those changes, while the structures are the first cell's. Any other charge takes the change of the nearest one that was repeated. Counting from the valence-band top, the first cell alone gave no level in the gap.", "The defect is neutral at every Fermi level, with no level in the gap. No positive state was found to be stable in the gap (though the crossing (+1/0) lies only 0.35 eV inside the valence band). No negative state was found to be stable in the gap (though the crossing (0/−1) lies only 0.41 eV inside the conduction band).", "At a charge of 0, it has 4 P at 2.65 Å, where Al had 4 P at 2.37 Å.", "These energies put the crystal 3 meV per atom above its competing phases of other formulas, which is within the functional's error, so it is taken as level with them, which narrows the chemical potentials' range or fixes them.", "With the Fermi level at the valence-band top, the formation energy is 3.57 eV at a charge of +2 and 8.15 eV at −2. By these runs those charges are never stable, and in a larger cell the defect may not keep them.", "At a charge of +1 and −1, where it isn't stable, the last carriers may be the band's own, which only so small a cell holds near the defect.", "The chemical potentials rest on energies at 0 K in r²SCAN, by our DFT code, of the elements, the host and any competing phases, each relaxed within its symmetry and searched for lower magnetic states in small cells. Those phases were picked from lists of known and predicted crystals by earlier calculations and learned potentials' estimates, so one may have been missed. Unmeasured cells that seem to be only the host with a little of the guest weren't counted.", "The formation energy depends only on the difference between the two chemical potentials, and other pairs may give the same.", "In our DFT code's runs too the 4f electrons of Gd were held in the core, which can put a potential that is counted from the metal some tenths of an eV off."], "on HSE06": ["Our DFT code then relaxed the perfect cell and five of the defect's structures in HSE06, on the same lattice. The perfect cell's atoms hardly moved. The valence-band top and the gap of 2.31 eV are HSE06's by our DFT code for the crystal's own cell, whose atoms were relaxed likewise, but on a k-mesh and with its symmetry kept. That hardly changed the gap.", "At each structure's end our DFT code searched for a lower electronic state, with the net spin free. The atoms were held in that search, so it can miss a state that is lower only once they have moved. For the states that count it found none more than 0.03 eV lower.", "With r²SCAN, VASP also relaxed the states that are stable or nearly so in a larger supercell, of 96 atoms whose images lie 13.4 Å apart, and corrected them likewise. That changed their energies by +0.05 eV at 0. HSE06 wasn't run in that cell, and its energies at those charges are given the same changes. Any other charge takes the change of the nearest one that was repeated.", "The defect is neutral at every Fermi level, with no level found in the gap. No positive state was found to be stable in the gap (though the crossing (+1/0) lies only 0.23 eV inside the valence band). No negative state was found to be stable in the gap (though the crossing (0/−1) lies only 0.35 eV inside the conduction band).", "Counting from the valence-band top, the study from r²SCAN's energies, in the same gap, has no level in the gap.", "At a charge of 0, it has 4 P at 2.68 Å, where Al had 4 P at 2.37 Å.", "The defect's own relaxation in HSE06 gained 0.01 eV at +2, 0.01 eV at +1, 0.01 eV at 0, 0.00 eV at −1 and 0.01 eV at −2."], "on DD-RSH-CAM": ["Our DFT code then relaxed the perfect cell and five of the defect's structures in DD-RSH-CAM, on the same lattice. The perfect cell's atoms moved by up to 0.01 Å, which gained 0.01 eV, and the defect's structures were given the same moves beforehand. The valence-band top and the gap of 2.46 eV are DD-RSH-CAM's by our DFT code for the crystal's own cell, whose atoms were relaxed likewise, but on a k-mesh and with its symmetry kept. That widened the gap by 0.01 eV. DD-RSH-CAM's share of exact exchange falls from 100% at short range to 13% at long range, which is the inverse of the crystal's electronic permittivity, and is half way between at 0.4 Å.", "At each structure's end our DFT code searched for a lower electronic state, with the net spin free. The atoms were held in that search, so it can miss a state that is lower only once they have moved. For the states that count it found none more than 0.03 eV lower.", "With r²SCAN, VASP also relaxed the states that are stable or nearly so in a larger supercell, of 96 atoms whose images lie 13.4 Å apart, and corrected them likewise. That changed their energies by +0.05 eV at 0. DD-RSH-CAM wasn't run in that cell, and its energies at those charges are given the same changes. Any other charge takes the change of the nearest one that was repeated.", "The defect is neutral at every Fermi level, with no level found in the gap. No positive state was found to be stable in the gap (though the crossing (+1/0) lies only 0.10 eV inside the valence band). No negative state was found to be stable in the gap (though the crossing (0/−1) lies only 0.26 eV inside the conduction band).", "Counting from the valence-band top, the study from r²SCAN's energies, in HSE06's gap of 2.3 eV, has no level in the gap.", "At a charge of 0, it has 4 P at 2.67 Å, where Al had 4 P at 2.37 Å.", "The defect's own relaxation in DD-RSH-CAM gained 0.01 eV at +2, 0.01 eV at +1, 0.01 eV at 0, 0.01 eV at −1 and 0.02 eV at −2."]}, "run_times": ["HSE06 single point, with a search for lower states, in our DFT code (48 atoms): 94 s on 8 vCPUs (AMD EPYC).", "HSE06 relaxation, with a search for lower states, in our DFT code, 6 runs (48 atoms): 35 to 573 s each on 8 vCPUs (AMD EPYC, Intel Xeon).", "HSE06 band edges of the host in our DFT code, 2 runs (8 atoms): 5 to 7 s each on 16 vCPUs (AMD EPYC).", "HSE06 relaxation of the host's own cell in our DFT code (8 atoms): 13 s on 8 vCPUs (AMD EPYC).", "DD-RSH-CAM single point, with a search for lower states, in our DFT code (48 atoms): 131 s on 8 vCPUs (AMD EPYC).", "DD-RSH-CAM relaxation, with a search for lower states, in our DFT code, 6 runs (48 atoms): 70 to 816 s each on 8 vCPUs (AMD EPYC, Intel Xeon).", "DD-RSH-CAM band edges of the host in our DFT code, 2 runs (8 atoms): 6 to 8 s each on 16 vCPUs (AMD EPYC).", "DD-RSH-CAM relaxation of the host's own cell in our DFT code (8 atoms): 17 s on 8 vCPUs (AMD EPYC).", "HSE06 single point of a reference in our DFT code, 2 runs (1 to 2 atoms): 11 to 19 s each on 8 vCPUs (AMD EPYC).", "r²SCAN single point, with a search for lower states, in our DFT code, 2 runs (48 atoms): 28 to 29 s each on 8 vCPUs (AMD EPYC).", "r²SCAN single point of a reference in our DFT code, 2 runs (1 to 2 atoms): 3 to 4 s each on 8 vCPUs (AMD EPYC)."]}